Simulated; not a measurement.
{"formula": "Tl2VBr2Cl4", "space_group": "C2/m", "property": "effective masses", "method": {"name": "r²SCAN+U+rVV10 without spin–orbit coupling or phonons, as the bare bands' conductivity masses, averaged over each edge's carriers at 300 K", "program": "The DFT code and BoltzTraP2 26.3.1"}, "notes": ["A carrier's mass is the harmonic mean over directions.", "The distance to the next band is the least at one k-point, among the states within 0.1 eV of the edge.", "The moments are held in their order, which a real crystal may have lost at 300 K. Another order, even of nearly the same energy, can halve or double a heavy mass.", "These masses can depend strongly on the U, and with the same U two codes differed by a quarter in one of our tests. Real carriers in such a crystal may hop as small polarons, which are left out.", "The remaining notes are on the crystal's structure and ground state.", "In our tests on five chlorides and bromides, the gap in r²SCAN with a U was up to 1.5 eV too narrow.", "r²SCAN+U+rVV10 can choose the wrong magnetic order, or give one to a crystal that really has none.", "A U can give moments to a compound with one d electron that really has none, as it does the metal SrVO₃, and VO₂, whose ions really pair.", "With a U, an order of the d orbitals can distort a crystal far more than it really does."], "caution": "Some of these results are doubtful; see the notes after them.", "values": {"electron_mass_mₑ": 4.5, "electron_masses_by_direction_mₑ": {"normal to the bc plane": 3.0, "along c": 3.2, "along b": 41}, "electron_density_of_states_mass_mₑ": 5.3, "effective_density_of_conduction_states_at_300_K_per_cm3": 3.1e+20, "distance_to_the_next_conduction_band_of_its_spin_eV": 0.0, "hole_mass_mₑ": 1.0, "hole_masses_by_direction_mₑ": {"at 16° from the normal to the bc plane": 0.52, "at 16° from c": 1.4, "along b": 2.9}, "hole_density_of_states_mass_mₑ": 1.2, "effective_density_of_valence_states_at_300_K_per_cm3": 3.2e+19, "distance_to_the_next_valence_band_of_its_spin_eV": 0.03}, "structure": {"cell": {"a": 9.549, "b": 10.354, "c": 6.787, "beta": 134.57}, "sites": [["Tl", "4g", 0, 0.2477, 0], ["V", "2c", 0, 0, 0.5], ["Br", "4h", 0, 0.243, 0.5], ["Cl", "4i", 0.2025, 0, 0.4296], ["Cl", "4i", 0.2682, 0, 0.9713]], "relaxed_in": "r²SCAN+U+rVV10 (U = 1 eV on V)", "starting_structure": "a calculated one, made by putting other elements into a structure from the Materials Project or the Crystallography Open Database and relaxing it with the learned potential PET-OMat"}, "ground_state": {"method": "r²SCAN+U+rVV10", "program": "dft", "energy_above_hull_meV_per_atom": 25, "magnetic_order": "antiferromagnetic"}, "notes_on_the_results": {"notes": ["The gap of these bands, 0.66 eV, is well under HSE06's, 1.49, but HSE06 can overstate the gaps of such compounds, so either may be the nearer.", "The magnetic cell is twice as large as the crystal's primitive cell. That folds the bands, so the next band can be the same one, brought from another wavevector.", "The remaining notes are on the crystal's structure and ground state.", "The crystal's relaxation began in space group Fmmm with 9 atoms in the primitive cell, and didn't keep that symmetry."], "on_the_method": {"known_error": "We have no test on magnets or on bands as narrow as its electrons', whose masses depend strongly on the functional and the U, and whose real carriers often hop as small polarons."}}, "run_times": {"this_property": ["r²SCAN+U+rVV10 single point with band energies, 5 runs (18 atoms, 90 k-points, spin-polarised): from 20 s (bands at 40 k-points) to 90 s (bands at 320 k-points) on 16 vCPUs, summing to 4.3 min.", "BoltzTraP2, band interpolation and Boltzmann transport (18 atoms, 12 bands, 520 irreducible k-points): 3 s on 4 vCPUs (AMD EPYC).", "Together these used 69 vCPU-minutes."]}}